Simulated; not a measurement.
{"formula": "C10H9N3O2", "space_group": "P-1", "property": "refractive index and optical absorption", "method": {"name": "r²SCAN+rVV10 by independent particles, moved to HSE06's gap, without excitons, local fields, phonons or spin–orbit coupling", "program": "dft", "known_error": "In our tests on three crystals of molecules or rare-gas atoms the refractive index was 6 to 9% too high, partly because their relaxed cells are denser than the measured ones."}, "notes": ["Local fields, which are strong in a molecule or a molecular ion, would lower the index most along its bonds, and can halve the birefringence, though they hardly changed a carbonate's.", "The onsets rest on HSE06's gap, which is too narrow in such crystals, and leave out excitons, which lower a real edge and so take back much of that error, or reverse it. In our two tests, that gap lay 0.3 and 0.4 eV above the measured edge of absorption.", "Coordinates of k are in the reciprocal axes of the conventional cell."], "caution": "Some of these results are doubtful; see the notes after them.", "structure": {"cell": {"a": 4.177, "b": 8.192, "c": 13.426, "alpha": 96.28, "beta": 97.78, "gamma": 96.64}, "sites": [["C", "2i", 0.0093, 0.0658, 0.3116], ["C", "2i", 0.1008, 0.831, 0.4103], ["C", "2i", 0.1757, 0.9202, 0.3378], ["C", "2i", 0.2417, 0.5013, 0.7956], ["C", "2i", 0.2724, 0.5696, 0.8952], ["C", "2i", 0.3381, 0.1948, 0.1309], ["C", "2i", 0.3745, 0.2653, 0.2315], ["C", "2i", 0.4169, 0.5853, 0.7303], ["C", "2i", 0.4481, 0.5611, 0.6262], ["C", "2i", 0.4783, 0.7192, 0.9296], ["H", "2i", 0.086, 0.1396, 0.5443], ["H", "2i", 0.0851, 0.3858, 0.7689], ["H", "2i", 0.1335, 0.962, 0.7642], ["H", "2i", 0.1539, 0.9034, 0.6342], ["H", "2i", 0.1394, 0.509, 0.9474], ["H", "2i", 0.1828, 0.0804, 0.101], ["H", "2i", 0.2213, 0.7244, 0.4262], ["H", "2i", 0.3575, 0.8863, 0.2912], ["H", "2i", 0.3311, 0.4627, 0.5679], ["O", "2i", 0.2922, 0.0931, 0.931], ["O", "2i", 0.2951, 0.7311, 0.0846], ["N", "2i", 0.237, 0.214, 0.311], ["N", "2i", 0.3459, 0.318, 0.3969], ["N", "2i", 0.4949, 0.7901, 0.0347]], "relaxed_in": "r²SCAN+rVV10", "starting_structure": "a measured one from the Crystallography Open Database"}, "values": {"refractive_index_at_long_wavelengths": 1.87, "electronic_permittivity": 3.5, "refractive_index_at_589_nm": 1.98, "refractive_index_at_589_nm_by_polarisation": {"at 37° from a": 1.54, "at 43° from b": 2.02, "at 22° from c": 2.31}, "birefringence_at_long_wavelengths": 0.596, "birefringence_at_589_nm": 0.763, "abbe_number": null, "onset_of_direct_absorption_at_1_per_μm_eV": 2.71, "onset_above_band_gap_eV": 0.02, "onset_of_direct_absorption_at_10_per_μm_eV": 3.2, "direct_absorption_at_589_nm_per_μm": 0, "efficiency_of_an_ideal_solar_cell_0.5_μm_thick_by_direct_absorption_percent": 8.0}, "ground_state": {"method": "r²SCAN+rVV10", "program": "dft", "energy_above_hull_meV_per_atom": 394, "magnetic_order": "none"}, "notes_on_the_results": {"notes": ["Every transition is moved up by 0.75 eV, which makes the least direct gap 2.71 eV, as in HSE06. That is also its band gap, to within 0.02 eV.", "The transition across r²SCAN+rVV10's least direct gap, at the zone-boundary point k = (0.5, 0, 0), is weak: its Kane energy 2|p|²/m is 0.32 eV, as a mean over polarisations. That is summed over the 2 transitions within about 0.03 eV of the lowest. The first transition at that point whose mean Kane energy is 1 eV or more lies 1.25 eV higher.", "Some polarisation reaches 1 per μm at 2.71 eV, but from 3.53 to 3.72 eV none does, and only at 3.97 eV do they all. The first polarisation lies at 45° from b and the last at 10° from b, 40° apart. In between, the strongest absorption falls back to 0.00 per μm, at 3.63 eV.", "Up to 10 eV, the mean ε₂, smoothed by 0.1 eV, has 7 peaks, of which the lowest in energy and the most prominent are 1.7 at 3.3 eV, 4.0 at 4.1 eV, 3.1 at 4.8 eV and 3.4 at 6.6 eV.", "The mean index rises by 0.1501 from 656 to 486 nm, for an Abbe number of 6.5, which doesn't count, since the crystal absorbs at or near those wavelengths.", "Sunlight (AM1.5G) offers 4.1 mA/cm² above the band gap of 2.69 eV, of which a film 500 nm thick on a mirror, with no reflection at its front, absorbs 3.7. With only the radiative loss of a perfect absorber with that gap, a film's efficiency would be 8.0%.", "A weaker band lies below the main absorption, and the onset at 1 per μm may be either's.", "The remaining notes are on the crystal's structure and ground state.", "Its volume ends 6% smaller than in the measured structure from which it began. The calculation leaves out thermal and zero-point expansion.", "In our tests on crystals of molecules, so narrow a gap in r²SCAN+rVV10 was typically 25 to 40% narrower than HSE06's, which may itself be too narrow."]}, "run_times": {"this_property": ["HSE06 single point with band energies (48 atoms, 24 k-points, bands at 5 k-points): 32 s on 32 vCPUs (Intel Xeon).", "r²SCAN+rVV10 single point with independent-particle optics (48 atoms, 42 k-points, 188 bands, k·p interpolation between the k-points): 49 s on 16 vCPUs (Intel Xeon).", "r²SCAN+rVV10 single point with independent-particle optics (48 atoms, 42 k-points, 1 k-point for the optics, 62 empty bands): 38 s on 16 vCPUs (Intel Xeon).", "Together these used 40 vCPU-minutes."]}}